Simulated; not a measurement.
{"formula": "SnO2", "crystal": "SnO2", "space_group": "P4_2/mnm", "property": "how much a point defect lowers the lattice thermal conductivity", "of": {"defect": "W on Sn's site", "site": "2a (0, 0, 0)", "charge": 2, "unpaired_electrons": 0, "guest's_distance_from_that_site_in_r²SCAN_Å": 0.0, "masses_amu": {"W": 183.8, "Sn": 118.7}, "1e20_per_cm3_as_percent_of_the_atoms": 0.12}, "series": ["Defects on Sn's site in SnO2, at a charge of +2, as scatterers of heat", "W on Sn's site in SnO2, at each charge, as a scatterer of heat", "W on Sn's site in different crystals, at a charge of +2, as a scatterer of heat"], "method": {"programs": "VASP 6.6.1 for the forces, phono3py 4.13 for three-phonon scattering and the Boltzmann equation, FourPhonon 1.3 for four-phonon scattering, and our own scripts for the sum over the three lowest branches, isotope scattering (by Tamura's formula), relaxations, force constants and T-matrix", "steps": ["The defect's spin and starting structure were taken from a separate search of ours in VASP, among several structures.", "It was relaxed in r²SCAN in supercells of 72 and 192 sites, and from r²SCAN's structure in HSE06 and in PBEsol in 72, each at that method's own lattice constants, in a uniform background charge. Its distances and stretching constants are given for the large supercell in r²SCAN, and for the small one in the other two.", "In each of those, force constants were calculated for the guest and its first neighbours, and for any far-moved or spin-bearing atoms and their neighbours, by moves of ±0.02 Å, with symmetry used for equivalent atoms. In r²SCAN's small supercell that was done for the nearest 9 atoms, out to about the second neighbours, and every method takes the outer ones' part from there. HSE06 and PBEsol take the change from the small supercell to the large one from r²SCAN. Further out, to about 9 Å, the change in the force constants comes from the defect's strain and the pure crystal's third-order constants.", "Each phonon's rate of scattering is the T-matrix's, which holds to all orders for one defect in an endless crystal (after Mingo and others, 2010). It's averaged over the defect's orientations, multiplied by the concentration, and added to the phonon's other rates. A rate that is given for a frequency is a weighted mean over the phonons within about 12% of it, each scaled to it as the fourth power (or within about 20% and as the square, for the pure crystal's). So near a sharp resonance it can be far from the rate at that very frequency. Mass and bonds interfere, so their separate parts don't add up to the whole. A resonance here is a frequency at which one scattering channel's phase shift rises through an odd multiple of π/2, where that channel scatters as strongly as it can. It may be sharp or very broad, and is counted only if the shift goes on by at least 0.1π before it falls back. The shifts are found with the crystal's spectrum smoothed over about 0.2% of its highest frequency, so a resonance that needs a sharper feature of that spectrum, such as a flat band's edge, isn't counted. In 200 tests on coarser grids of frequencies and wavevectors, 96% gave the same result within 3%. In the others the lowest resonance moved by up to 60%, or was found on only one grid.", "The pure crystal was relaxed in each method, at 0 K and with no thermal expansion. HSE06's was relaxed in r²SCAN with the hybrid's change in the forces and stress added, as found in a supercell of 72 atoms.", "Its harmonic force constants come from moving each atom by ±0.02 Å, in r²SCAN in a supercell of 192 atoms. HSE06's and PBEsol's are those, plus the method's own difference from r²SCAN in 72 atoms. Each supercell has one k-point, away from Γ, and a cutoff of 420 eV. The dipoles' long-range part has VASP's Born charges in PBEsol, and the electronic permittivity in r²SCAN from our DFT code. It's multiplied by 1.06 in HSE06 and 0.89 in PBEsol, as fitted to their distant force constants.", "Its third- and fourth-order constants were fitted to the forces in small, randomly shaken supercells, in r²SCAN and in PBEsol. HSE06 has no fit of its own. It takes r²SCAN's, with the third order multiplied by 1.00, the ratio of the two methods' cubic forces in one shaken supercell.", "The conductivity is the lattice's alone, with three-phonon, four-phonon and natural isotope scattering, and is a mean over directions unless one is named. Relaxation times were summed over a mesh of 7,225 wavevectors, except in the three lowest branches, which our own script summed over 6,000 distinct ones that crowd towards Γ. There the three- and four-phonon rates are interpolated, with the three-phonon ones near Γ calculated on meshes two and four times as fine. For longer waves than were calculated, both are taken to fall as the square of the frequency. What the full solution of the Boltzmann equation adds to the relaxation times' result was taken from a mesh of 1,053 wavevectors, and the tunnelling between branches was added."], "known_error": "This method missed our pass mark against measurements at 300 K. For 11 impurities that give few free carriers, r²SCAN's added thermal resistivity is typically off by a factor of 1.6, either way, where the mark was 1.5. The worst three are off by 2.5 to 3, and the conductivity itself typically by 22%. Of 21 pairs of their samples that differ clearly, 15 are in the right order. A twelfth impurity gave no result. No oxide is in that check. It's much worse for dopants that give free carriers. For five in Si, 3C-SiC and GaN, the measured added resistivity is typically four times r²SCAN's, and can be far more, probably because the carriers' own scattering is left out. So these values aren't those of a crystal with that many free carriers. The change in the force constants is cut off beyond the nearest atoms, in every method alike. Against r²SCAN's own forces for a frozen sound wave, on ten dopants, that put the bonds' part of the scattering off by about 10% in the middle of the acoustic band, and by a typical factor of 1.5 (2.7 at worst) at the lowest frequencies tested, either way. Against published calculations of 12 defects, r²SCAN's added resistivity is within 40% for nine. For three shallow dopants it's about two to four times smaller than theirs, which we haven't explained."}, "results": {"r²SCAN": {"mean_conductivity_at_300_K_without_free_carriers_W_per_m_K": {"pure": 47.4, "1e17 per cm³": 47.4, "1e18 per cm³": 47.1, "1e19 per cm³": 44.7, "1e20 per cm³": 32.9, "1e21 per cm³": 15.2}, "defects_per_cm3_that_lower_it_by": {"a tenth": 2e+19, "half": 3.1e+20}, "with_1e20_defects_per_cm3": {"fall_at_300_K_percent": 31, "added_thermal_resistivity_at_300_K_m_K_per_kW": 9.3, "conductivity_at_300_K_with_part_of_the_scattering_W_per_m_K": {"the change of mass alone": 42.3, "the change of the bonds alone": 35.7}, "other_conductivities_W_per_m_K": {"across c, at 300 K": {"pure": 41.5, "with_defects": 29.3}, "along c, at 300 K": {"pure": 59.2, "with_defects": 40.2}, "at 200 K": {"pure": 80.8, "with_defects": 48.0}, "at 400 K": {"pure": 33.2, "with_defects": 25.1}, "at 600 K": {"pure": 20.8, "with_defects": 17.2}, "with boundaries that limit free paths to 20 nm, at 300 K": {"pure": 12.1, "with_defects": 9.74}, "with boundaries that limit free paths to 100 nm, at 300 K": {"pure": 23.9, "with_defects": 16.7}, "with boundaries that limit free paths to 1000 nm, at 300 K": {"pure": 37.8, "with_defects": 25.0}}, "below_which_half_of_the_heat_is_carried_by_relaxation_times_at_300_K": {"frequency_THz": {"pure": 3.1}, "free_path_nm": {"pure": 80}}, "mean_scattering_rates_of_phonons_at_300_K_per_ns": {"1.5 THz": {"by_the_defects": 1.9, "by_their_mass_alone": 0.31, "by_their_bonds_alone": 1.1, "in_the_pure_crystal": 15}, "2 THz": {"by_the_defects": 27, "by_their_mass_alone": 1.4, "by_their_bonds_alone": 7.4, "in_the_pure_crystal": 26}, "3 THz": {"by_the_defects": 80, "by_their_mass_alone": 20, "by_their_bonds_alone": 56, "in_the_pure_crystal": 52}, "4 THz": {"by_the_defects": 72, "by_their_mass_alone": 18, "by_their_bonds_alone": 64, "in_the_pure_crystal": 90}, "6 THz": {"by_the_defects": 67, "by_their_mass_alone": 14, "by_their_bonds_alone": 62, "in_the_pure_crystal": 170}, "8 THz": {"by_the_defects": 130, "by_their_mass_alone": 11, "by_their_bonds_alone": 120, "in_the_pure_crystal": 230}}}, "lowest_resonance": {"frequency_THz": 2.2}, "the_guest's_neighbours": [{"to": "4 O", "distance_Å": 1.93, "stretching_constant_eV_per_Å2": 9.4}, {"to": "2 O", "distance_Å": 1.95, "stretching_constant_eV_per_Å2": 7.1}], "Sn's_neighbours_in_the_pure_crystal": [{"to": "6 O", "distance_Å": 2.07, "stretching_constant_eV_per_Å2": 7.8}], "principal_stiffnesses_against_moving_that_atom_alone_eV_per_Å2": {"W": [27.5, 31.9, 42.6], "Sn in the pure crystal": [20.3, 25.1, 33.6]}}, "HSE06": {"mean_conductivity_at_300_K_without_free_carriers_W_per_m_K": {"pure": 47.9, "1e17 per cm³": 47.9, "1e18 per cm³": 47.6, "1e19 per cm³": 45.1, "1e20 per cm³": 33.0, "1e21 per cm³": 15.2}, "defects_per_cm3_that_lower_it_by": {"a tenth": 1.9e+19, "half": 3e+20}, "with_1e20_defects_per_cm3": {"fall_at_300_K_percent": 31, "added_thermal_resistivity_at_300_K_m_K_per_kW": 9.4, "conductivity_at_300_K_with_part_of_the_scattering_W_per_m_K": {"the change of mass alone": 42.8, "the change of the bonds alone": 35.6}, "other_conductivities_W_per_m_K": {"across c, at 300 K": {"pure": 41.7, "with_defects": 29.2}, "along c, at 300 K": {"pure": 60.4, "with_defects": 40.7}, "at 200 K": {"pure": 82.1, "with_defects": 48.2}, "at 400 K": {"pure": 33.6, "with_defects": 25.3}, "at 600 K": {"pure": 21.0, "with_defects": 17.3}, "with boundaries that limit free paths to 20 nm, at 300 K": {"pure": 12.4, "with_defects": 9.92}, "with boundaries that limit free paths to 100 nm, at 300 K": {"pure": 24.1, "with_defects": 16.8}, "with boundaries that limit free paths to 1000 nm, at 300 K": {"pure": 38.1, "with_defects": 25.0}}, "below_which_half_of_the_heat_is_carried_by_relaxation_times_at_300_K": {"frequency_THz": {"pure": 3.1}, "free_path_nm": {"pure": 83}}, "mean_scattering_rates_of_phonons_at_300_K_per_ns": {"1.5 THz": {"by_the_defects": 2.0, "by_their_mass_alone": 0.3, "by_their_bonds_alone": 1.2, "in_the_pure_crystal": 14}, "2 THz": {"by_the_defects": 50, "by_their_mass_alone": 1.4, "by_their_bonds_alone": 13, "in_the_pure_crystal": 25}, "3 THz": {"by_the_defects": 88, "by_their_mass_alone": 19, "by_their_bonds_alone": 63, "in_the_pure_crystal": 51}, "4 THz": {"by_the_defects": 75, "by_their_mass_alone": 19, "by_their_bonds_alone": 68, "in_the_pure_crystal": 90}, "6 THz": {"by_the_defects": 67, "by_their_mass_alone": 14, "by_their_bonds_alone": 64, "in_the_pure_crystal": 170}, "8 THz": {"by_the_defects": 110, "by_their_mass_alone": 11, "by_their_bonds_alone": 110, "in_the_pure_crystal": 220}}}, "lowest_resonance": {"frequency_THz": 2.2}, "the_guest's_neighbours": [{"to": "4 O", "distance_Å": 1.92, "stretching_constant_eV_per_Å2": 9.4}, {"to": "2 O", "distance_Å": 1.95, "stretching_constant_eV_per_Å2": 6.5}], "Sn's_neighbours_in_the_pure_crystal": [{"to": "6 O", "distance_Å": 2.06, "stretching_constant_eV_per_Å2": 7.6}], "principal_stiffnesses_against_moving_that_atom_alone_eV_per_Å2": {"W": [28.6, 32.6, 44.2], "Sn in the pure crystal": [20.4, 24.5, 33.9]}}, "PBEsol": {"mean_conductivity_at_300_K_without_free_carriers_W_per_m_K": {"pure": 38.6, "1e17 per cm³": 38.6, "1e18 per cm³": 38.4, "1e19 per cm³": 36.6, "1e20 per cm³": 27.3, "1e21 per cm³": 12.8}, "defects_per_cm3_that_lower_it_by": {"a tenth": 2.2e+19, "half": 3.3e+20}, "with_1e20_defects_per_cm3": {"fall_at_300_K_percent": 29, "added_thermal_resistivity_at_300_K_m_K_per_kW": 11, "conductivity_at_300_K_with_part_of_the_scattering_W_per_m_K": {"the change of mass alone": 34.9, "the change of the bonds alone": 29.2}, "other_conductivities_W_per_m_K": {"across c, at 300 K": {"pure": 33.7, "with_defects": 24.3}, "along c, at 300 K": {"pure": 48.3, "with_defects": 33.2}, "at 200 K": {"pure": 65.4, "with_defects": 39.6}, "at 400 K": {"pure": 27.1, "with_defects": 20.8}, "at 600 K": {"pure": 16.9, "with_defects": 14.2}, "with boundaries that limit free paths to 20 nm, at 300 K": {"pure": 10.9, "with_defects": 8.75}, "with boundaries that limit free paths to 100 nm, at 300 K": {"pure": 20.7, "with_defects": 14.6}, "with boundaries that limit free paths to 1000 nm, at 300 K": {"pure": 31.4, "with_defects": 21.2}}, "below_which_half_of_the_heat_is_carried_by_relaxation_times_at_300_K": {"frequency_THz": {"pure": 3.0}, "free_path_nm": {"pure": 68}}, "mean_scattering_rates_of_phonons_at_300_K_per_ns": {"1.5 THz": {"by_the_defects": 2.5, "by_their_mass_alone": 0.38, "by_their_bonds_alone": 1.5, "in_the_pure_crystal": 19}, "2 THz": {"by_the_defects": 57, "by_their_mass_alone": 1.9, "by_their_bonds_alone": 17, "in_the_pure_crystal": 33}, "3 THz": {"by_the_defects": 74, "by_their_mass_alone": 23, "by_their_bonds_alone": 57, "in_the_pure_crystal": 65}, "4 THz": {"by_the_defects": 68, "by_their_mass_alone": 14, "by_their_bonds_alone": 56, "in_the_pure_crystal": 110}, "6 THz": {"by_the_defects": 76, "by_their_mass_alone": 8.6, "by_their_bonds_alone": 75, "in_the_pure_crystal": 170}, "8 THz": {"by_the_defects": 150, "by_their_mass_alone": 16, "by_their_bonds_alone": 150, "in_the_pure_crystal": 310}}}, "lowest_resonance": {"frequency_THz": 2.1}, "the_guest's_neighbours": [{"to": "4 O", "distance_Å": 1.93, "stretching_constant_eV_per_Å2": 9.7}, {"to": "2 O", "distance_Å": 1.96, "stretching_constant_eV_per_Å2": 7.0}], "Sn's_neighbours_in_the_pure_crystal": [{"to": "6 O", "distance_Å": 2.07, "stretching_constant_eV_per_Å2": 7.3}], "principal_stiffnesses_against_moving_that_atom_alone_eV_per_Å2": {"W": [27.4, 31.4, 42.4], "Sn in the pure crystal": [18.6, 22.7, 31.2]}}}, "agreement": "At 300 K, 1e20 of these defects per cm³ lower the mean conductivity by 31% in r²SCAN, 31% in HSE06 and 29% in PBEsol. So the methods agree closely on the added resistivity, whose largest value is 1.16 times the smallest. Beside that of the Sn that it replaces, the guest's mean stiffness is 29% higher in r²SCAN, 34% higher in HSE06 and 40% higher in PBEsol. In every method the change of the bonds alone scatters more than that of mass. The lowest resonance is at 2.2 THz in r²SCAN, 2.2 THz in HSE06 and 2.1 THz in PBEsol.", "structure": {"host": {"cell_in_Å": {"r²SCAN": {"a": 4.765, "c": 3.207}, "HSE06": {"a": 4.756, "c": 3.194}, "PBEsol": {"a": 4.772, "c": 3.216}}, "sites_in_r²SCAN": [["Sn", "2a", 0.0, 0.0, 0.0], ["O", "4f", 0.3058, 0.3058, 0.0]], "starting_structure": "a measured one from the Crystallography Open Database"}, "the_guest's_place_in_r²SCAN_as_fractions_of_the_cell": [0.0, 0.0, 0.0], "nearby_atoms_in_r²SCAN_in_Å_from_the_guest_with_x_along_a_and_y_in_the_plane_of_a_and_b": [["W", 0.0, 0.0, 0.0], ["O", 0.89, -0.89, 1.46], ["O", -0.89, 0.89, 1.46], ["O", 0.89, -0.89, -1.46], ["O", -0.89, 0.89, -1.46], ["O", 1.38, 1.38, 0.0], ["O", -1.38, -1.38, 0.0], ["Sn", 0.0, 0.0, 3.24], ["Sn", 0.0, 0.0, -3.24]]}, "notes": {"on all the methods": ["These values are for this defect alone, spread at random, with no clusters or precipitates. The higher concentrations may be far more than the crystal can dissolve.", "A charged defect comes with free carriers or with other defects that balance its charge, and their own scattering is left out, as is any heat that carriers conduct. For a shallow dopant, the free carriers can scatter more than the dopant does.", "The charge's pull on the ions is included only within the supercell. In 16 tests in r²SCAN, carrying it on to 11 Å by Coulomb's law typically raised the added resistivity by about 10% (from −4 to +21%), so it's probably a little low here, unless other charges screen that pull. The rates at the lowest frequencies typically rose by half, and at most nearly threefold, while some others fell. In 56 more tests it moved the lowest resonance by over 10% in about a tenth, and at most by a factor of two.", "Spin–orbit coupling is left out.", "In r²SCAN, the added resistivity at 1e20 per cm³ changes by 2.1% without the finest mesh of wavevectors, by relaxation times, and by 20% if the second neighbours' own force constants come from the strain alone. So the change in the bonds reaches far, and some of it probably lies beyond the atoms that were moved.", "The pure crystal's own force constants and scattering rates were calculated once beforehand, in 563 core-hours, which the runs below leave out.", "VASP prints its BRMIX warning once in a charged cell's first, rough run, since that starts from neutral atoms' density. That one is harmless."]}, "run_times": ["r²SCAN relaxation in VASP (72 atoms): 741 s on 16 vCPUs (AMD EPYC).", "r²SCAN force constants in VASP (72 atoms): 1,590 s on 16 vCPUs (AMD EPYC).", "the change in the force constants, and the supercell's stability, 4 runs: 2 to 3 s each on 4 vCPUs (AMD EPYC, Intel Xeon).", "r²SCAN relaxation in VASP, 2 runs (192 atoms): 627 to 2,011 s each on 32 vCPUs (AMD EPYC, Intel Xeon).", "r²SCAN force constants in VASP, 3 runs (192 atoms): 3,026 to 4,853 s each on 32 vCPUs (AMD EPYC, Intel Xeon).", "the T-matrix, and the Boltzmann equation in phono3py, 3 runs: 335 to 341 s each on 16 vCPUs (AMD EPYC).", "the scattering's phase shifts, for any resonances, 3 runs: 65 to 95 s each on 16 vCPUs (AMD EPYC, Intel Xeon).", "HSE06 relaxation in VASP (72 atoms): 865 s on 32 vCPUs (AMD EPYC).", "HSE06 force constants in VASP, 3 runs (72 atoms): 1,357 to 1,766 s each on 32 vCPUs (AMD EPYC, Intel Xeon).", "PBEsol relaxation in VASP (72 atoms): 171 s on 16 vCPUs (AMD EPYC).", "PBEsol force constants in VASP (72 atoms): 812 s on 16 vCPUs (AMD EPYC)."]}